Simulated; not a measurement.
{"formula": "Na3As", "space_group": "P6_3cm", "property": "band gap", "method": {"name": "HSE06, without phonons or spin–orbit coupling, but for the values that name the coupling", "program": "dft", "known_error": "In our tests on 27 semiconductors to which it gave under 1 eV, HSE06 missed the measured gap by 0.2 eV on average."}, "notes": ["In our tests on 16 gaps under 4 eV, HSE06 with the coupling was 0.2 eV narrower than measured on average, and it can be 1 eV narrower in an ionic crystal."], "values": {"band_gap_eV": 0.72, "gap_type": "direct", "valence_top_at": "Γ", "conduction_bottom_at": "Γ", "least_direct_gap_eV": 0.72, "band_gap_with_spin_orbit_eV": 0.65}, "structure": {"cell": {"a": 8.738, "c": 8.962}, "sites": [["Na", "2a", 0, 0, 0], ["Na", "4b", "1/3", "2/3", 0.0531], ["Na", "6c", 0.3074, 0, 0.2036], ["Na", "6c", 0.3563, 0, 0.866], ["As", "6c", 0.3315, 0, 0.5348]], "relaxed_in": "r²SCAN", "starting_structure": "a calculated one from the Materials Project"}, "ground_state": {"method": "r²SCAN", "program": "dft", "energy_above_hull_meV_per_atom": 0, "band_gap_eV": 0.66, "magnetic_order": "none"}, "notes_on_the_results": {"notes": ["The gap with spin–orbit coupling is HSE06's, less the 0.07 eV that the coupling takes from the gap in r²SCAN on this structure."]}, "run_times": {"this_property": ["HSE06 single point with band energies (24 atoms, 3×3×3 k-mesh, bands at 4 k-points): 68 s on 16 vCPUs (AMD EPYC).", "r²SCAN+SOC single point with band energies (24 atoms, 3×3×3 k-mesh, with a search for the band edges over many further k-points): 1.8 min on 16 vCPUs (AMD EPYC).", "Together these used 47 vCPU-minutes.", "Of these, the runs added for a study of the band edges with spin–orbit coupling (methods run: r²SCAN+SOC) used 29 vCPU-minutes.", "A calculation may also rest on runs that weren't added for it."]}}